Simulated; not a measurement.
{"formula": "Li6CoFe(CO3)2(PO4)2", "space_group": "Pm", "property": "magnetic ground state among collinear orders", "method": {"name": "r²SCAN+U (U = 2.3 eV on Co and 2.5 eV on Fe)", "program": "dft", "known_error": "On oxides and halides with a U in our tests, it told rightly whether a magnet has a net moment or is an antiferromagnet in 158 of 184, missed measured ordered moments by 0.3 μB on average, and gave an order to 10 of 11 that really have none. Its competing phases and elements may have used any of our builds. Put on one zero, their energies agreed within 0.13 meV per atom in nine of ten, but about one magnetic run in fifty ended in another state."}, "notes": ["The moments are spins alone, and a site's is that within a sphere whose radius is about 0.4 of its atom's shortest bond.", "In our tests on oxides, the gap in r²SCAN with a U missed measured ones by 0.5 eV on average, and was about as often too wide as too narrow."], "caution": "Some of these results are doubtful; see the notes after them.", "values": {"magnetic_order": "antiferromagnetic", "kind_of_order_is_decided_in_this_method": true, "net_moment_μB_per_formula_unit": 0.0, "site_moments_μB": {"Co": [2.59, -2.59], "Fe": [3.42, -3.42]}, "list_of_orders": [{"order": "the ground state's order (spins opposed in half of the Co–Fe pairs at 4.92 Å, none of the Co–Co pairs at 4.94 Å and half of the Co–Fe pairs at 6.56 Å)", "energy_meV_per_magnetic_atom": -3.1}, {"order": "spins opposed in half of the Co–Fe pairs at 4.92 Å, all of the Co–Co pairs at 4.94 Å and half of the Co–Fe pairs at 6.56 Å", "energy_meV_per_magnetic_atom": -3.0}, {"order": "Co opposed to Fe (spins opposed in all of the Co–Fe pairs at 4.92 Å, none of the Co–Co pairs at 4.94 Å and all of the Co–Fe pairs at 6.56 Å)", "energy_meV_per_magnetic_atom": -0.8}, {"order": "parallel spins", "energy_meV_per_magnetic_atom": 0}]}, "structure": {"cell": {"a": 4.942, "b": 6.345, "c": 8.45, "beta": 96.78}, "sites": [["Li", "1a", 0, 0, 0], ["Li", "1b", 0.3967, 0.5, 0.2072], ["Li", "2c", 0.4693, 0.2377, 0.8309], ["Li", "2c", 0.9312, 0.2672, 0.3762], ["Co", "1a", 0.4147, 0, 0.4336], ["Fe", "1b", 0.9855, 0.5, 0.7718], ["C", "1a", 0.5307, 0, 0.1437], ["C", "1b", 0.8637, 0.5, 0.0663], ["P", "1a", 0.9333, 0, 0.6932], ["P", "1b", 0.4657, 0.5, 0.5112], ["O", "1a", 0.0384, 0, 0.5313], ["O", "1a", 0.2809, 0, 0.1689], ["O", "1a", 0.6026, 0, 0.0025], ["O", "1a", 0.618, 0, 0.6705], ["O", "1a", 0.7124, 0, 0.268], ["O", "1b", 0.1133, 0.5, 0.0407], ["O", "1b", 0.3678, 0.5, 0.6753], ["O", "1b", 0.6794, 0.5, 0.9434], ["O", "1b", 0.7814, 0.5, 0.5311], ["O", "1b", 0.7941, 0.5, 0.208], ["O", "2c", 0.0403, 0.1881, 0.7996], ["O", "2c", 0.356, 0.3117, 0.4062]], "relaxed_in": "r²SCAN+U (U = 2.3 eV on Co and 2.5 eV on Fe)", "starting_structure": "a calculated one from the Alexandria database"}, "ground_state": {"method": "r²SCAN+U", "program": "dft", "energy_above_hull_meV_per_atom": 52}, "notes_on_the_results": {"notes": ["By their coarse meshes of k-points, the list's energies can be several meV off.", "Spins are opposed in half of the Co–Fe pairs at 4.92 Å and in none of the Co–Co pairs at 4.94 Å.", "This is the lowest state found from 11 collinear starts. The list's distances and energies, per Co or Fe atom, are from rougher runs with fewer k-points, on the structure relaxed from parallel spins. With the full k-points, and relaxed only where that promised a gain, this state lies 3.1 meV per Co or Fe atom below parallel spins. Relaxing this order promised next to no gain, so its structure is the one to which the parallel start relaxed. The list leaves out further states, from −0.8 up.", "The electrons with a U may settle in several states, and this is the lowest that a search found in this cell."]}}